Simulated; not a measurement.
{"material": "amorphous Si₀.₉Hf₀.₁O₁.₂₂N₀.₅₂ on GaN", "family": "amorphous insulators on GaN and silicon carbide", "design": {"channel": "GaN", "host": "Si", "guest": "Hf", "share": 0.1, "nitrogen": 0.3}, "what": "band alignment of amorphous Si₀.₉Hf₀.₁O₁.₂₂N₀.₅₂ on GaN(0001)", "method": "The line-up is the mean of 10 stacks in r²SCAN, and the insulator's edges are the median of 6 vibrating cells in dielectric-dependent PBE0. All were quenched with the learned potential PET-MAD. The channel's edges are HSE06's, with spin–orbit coupling. The code is our DFT code, but for the channel's lattice and spin–orbit shift and the permittivity, which are VASP's. The interfaces are abrupt, with no interlayer. A stack has a gap if r²SCAN gives it over 0.3 eV at its one k-point. The others are averaged in, and the barriers are unsound if they are the majority. The optical permittivity is from r²SCAN in VASP.", "check_against_measurements": {"summary": "Barriers for holes were compared with 18 photoemission values from three groups, mostly of simple oxides on GaN. A change of insulator within one group's values was 0.63 eV off, against 1.03 eV for predicting no change, but among the metal oxides alone it was hardly better than predicting no change. Barriers for electrons failed the same check (1.6 eV off, no better than no change), and oxynitrides, the interface's own dipole and the other properties are unchecked.", "properties": {"barrier for holes": {"bar": "missed, with an error in a change of 0.63 eV, where 0.5 was allowed and predicting no change gives 1.03", "least_change_taken_as_resolved": "0.65 eV"}}, "failed": {"barrier for electrons": "an error in a change of 1.63 eV, against a bar of 0.50 and 1.60 for predicting no change"}}, "known_limit": "Against 12 measured cases on GaN and SiC, ten of this method's conduction edges were within about 0.8 eV, as often high as low. MgO's was about 3 eV too low, and that of an oxide of Al and Ti 1.5 eV too high. So a change in the barrier for electrons between insulators was no better than predicting none.", "caveats": ["By our own rule, a cell is partly crystallised if its cations' strongest Bragg peak is over half a perfect crystal's. Glassy ones have 0.15 to 0.4 of it, and some lie between.", "The hybrid's gaps of these glasses can miss those of real films by about 2 eV either way. Silica's is 9.9 eV against a measured 8.9 (Afanas'ev and Stesmans, 2000), and MgO's barriers on GaN are 2.3 eV for holes and 0.1 for electrons, against a measured 1.2 and 2.8 (Supardan and colleagues, 2019)."], "against_photoemission": "This very pair wasn't compared. In the check's SiO₂ on GaN, the barrier for holes is within 0.1 eV of the median of 2 series of measurements (whose values span 1.2 eV). Nitrogen moves the valence edge, and this design may miss by another amount.", "percent_of_stacks_with_a_gap": 30.0, "channel_gap_ev": 3.154, "values": {"electron_barrier_ev": null, "hole_barrier_ev": null, "insulator_gap_ev": 6.613, "density_g_cm3": 2.963, "optical_permittivity": 2.703}, "standard_errors_of_sampling": {"electron_barrier_ev": 0.202, "hole_barrier_ev": 0.188, "insulator_gap_ev": 0.138, "density_g_cm3": 0.048, "optical_permittivity": 0.038}, "partly_crystallised_but_counted_with_the_rest": {"stacks": "0 of 10", "cells_of_the_glass": "0 of 6"}, "definitions": "The barrier for holes is the channel's valence edge less the insulator's, and that for electrons is the insulator's conduction edge less the channel's. By our own rule, the glass's valence edge passes over one filled level for every 20 anions, which in oxides usually puts it 0.2 to 0.7 eV under the highest, and with nitrogen can put it further. Its conduction edge passes over up to as many empty levels that are spread over fewer than ten atoms.", "notes_on_the_results": {"why_null": "Most of this design's stacks have no gap, so charge can cross their interfaces and pin the line-up. The mean barriers are left null, as are those of each stack with no gap."}, "run_times": ["r²SCAN and HSE06 on the channel's crystal in our DFT code (4 atoms): 11 s on 16 vCPUs (Intel Xeon).", "melt, quench and vibrations of the glass with PET-MAD, 6 runs (115 atoms): 2,999 to 3,177 s each on 4 vCPUs (AMD EPYC).", "r²SCAN relaxation of the glass in our DFT code, 6 runs (115 atoms): 207 to 799 s each on 16 vCPUs (Intel Xeon).", "levels of the glass in our DFT code, once with HSE06 and twice with dielectric-dependent PBE0, 6 runs (115 atoms): 169 to 432 s each on 16 vCPUs (AMD EPYC, Intel Xeon).", "melt and quench of the insulator on the channel with PET-MAD, 10 runs (302 atoms): 1,277 to 2,141 s each on 16 vCPUs (AMD EPYC).", "r²SCAN relaxation of the stack in our DFT code, 10 runs (392 atoms): 553 to 1,207 s each on 16 vCPUs (Intel Xeon)."]}